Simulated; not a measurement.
{"formula": "TlBa2MnCl8", "space_group": "P-1", "property": "electric field gradients and quadrupole couplings", "method": {"name": "r²SCAN+U+rVV10 (U = 1.7 eV on Mn)", "program": "dft", "known_error": "In our tests on 74 crystals, none a known magnet or with a U, 83 quadrupole couplings lay typically 10% from the measured ones, but small ones can be far off, and in four salts with nearly degenerate d orbitals Fe's Mössbauer splittings were mostly 1.6 to 3 times too large."}, "notes": ["The gradients are for atoms at rest. Vzz is the tensor's principal value of largest size. A coupling is the size of eQVzz/h, for the isotope's tabulated quadrupole moment Q (Stone, IAEA, INDC(NDS)-0833, 2021). A site's number counts its element's sites in the structure's order.", "Spin–orbit coupling is left out, which can move the gradients at and beside Tl. In our tests it moved some heavy elements' by next to nothing, and Bi's in Bi₂Se₃ by over half.", "We haven't compared a gradient at Tl with measurement, so the known error doesn't cover it.", "The gradients are those of the magnetic state, whose order, uneven filling of the orbitals or slight distortion can give a site a gradient or an asymmetry that the structure's symmetry forbids. Where it makes a site's atoms differ, the largest is given. An NQR line leaves out the hyperfine field of that order, which would split it.", "The remaining notes are on the crystal's structure and ground state.", "In our tests on five chlorides and bromides, the gap in r²SCAN with a U was up to 1.5 eV too narrow.", "r²SCAN+U+rVV10 can choose the wrong magnetic order, or give one to a crystal that really has none."], "caution": "Some of these results are doubtful; see the notes after them.", "values": {"sites": {"Tl": {"Vzz_1e21_V_per_m2": -19.7, "asymmetry": 0.52}, "Ba": {"Vzz_1e21_V_per_m2": -6.61, "asymmetry": 0.84, "isotope": "137Ba", "quadrupole_coupling_size_MHz": 37.7, "highest_NQR_line_MHz": 20.9}, "Mn": {"Vzz_1e21_V_per_m2": -1.52, "asymmetry": 0.21, "isotope": "55Mn", "quadrupole_coupling_size_MHz": 12.1, "highest_NQR_line_MHz": 3.61}, "Cl1": {"Vzz_1e21_V_per_m2": 13.7, "asymmetry": 0.32, "Vzz_axis": "towards a neighbouring Mn", "isotope": "35Cl", "quadrupole_coupling_size_MHz": 27.1, "highest_NQR_line_MHz": 13.8}, "Cl2": {"Vzz_1e21_V_per_m2": 4.56, "asymmetry": 0.45, "Vzz_axis": "at 14° to its shortest bond (to Mn)", "isotope": "35Cl", "quadrupole_coupling_size_MHz": 9.01, "highest_NQR_line_MHz": 4.65}, "Cl3": {"Vzz_1e21_V_per_m2": 13.2, "asymmetry": 0.09, "Vzz_axis": "towards a neighbouring Mn", "isotope": "35Cl", "quadrupole_coupling_size_MHz": 26.1, "highest_NQR_line_MHz": 13.0}, "Cl4": {"Vzz_1e21_V_per_m2": -2.19, "asymmetry": 0.65, "Vzz_axis": "at 78° to its shortest bond (to Ba)", "isotope": "35Cl", "quadrupole_coupling_size_MHz": 4.32, "highest_NQR_line_MHz": 2.31}}}, "structure": {"cell": {"a": 6.828, "b": 5.867, "c": 8.72, "alpha": 73.76, "beta": 88.78, "gamma": 84.62}, "sites": [["Tl", "1a", 0, 0, 0], ["Ba", "2i", 0.479, 0.3255, 0.2868], ["Mn", "1b", 0, 0, 0.5], ["Cl", "2i", -0.0101, 0.3202, 0.2732], ["Cl", "2i", 0.2913, 0.7934, 0.3719], ["Cl", "2i", 0.2286, 0.1625, 0.6169], ["Cl", "2i", 0.6345, 0.7227, 0.0303]], "relaxed_in": "r²SCAN+U+rVV10 (U = 1.7 eV on Mn)", "starting_structure": "a calculated one from the Alexandria database"}, "ground_state": {"method": "r²SCAN+U+rVV10", "program": "dft", "energy_above_hull_meV_per_atom": 84, "magnetic_order": "ferromagnetic", "kind_of_order_is_decided_in_this_method": false}, "notes_on_the_results": {"notes": ["By Löwdin's projections, Cl1's p orbital along the axis of Vzz holds 1.68 electrons, and the two across it 1.88 each on average; Cl2's p orbital along the axis of Vzz holds 1.81 electrons, and the two across it 1.87 each on average; Cl3's p orbital along the axis of Vzz holds 1.68 electrons, and the two across it 1.87 each on average. These counts move charge from anions to cations, so they compare only between sites with like neighbours, and to about 0.03 electron. In our tests such counts followed large changes of a gradient, but not always those of about 10%.", "Where the asymmetry is near 1, Vzz's sign and axis say little.", "The remaining notes are on the crystal's structure and ground state.", "The crystal's relaxation moved far from the starting structure.", "The magnetic order is undecided, since the lowest states are too close to rank with confidence.", "The electrons with a U may settle in several states, and this is the lowest that a search found in this cell."]}, "run_times": {"this_property": ["r²SCAN+U+rVV10 single point with electric field gradients (12 atoms, 144 k-points, spin-polarised): 61 s on 16 vCPUs (Intel Xeon).", "r²SCAN+U+rVV10 single point (12 atoms, 144 k-points, spin-polarised): 63 s on 16 vCPUs (Intel Xeon).", "Together these used 33 vCPU-minutes."]}}